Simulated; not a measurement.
{"formula": "K2Sr2PuO6", "space_group": "C2/m", "property": "refractive index and optical absorption", "method": {"name": "r²SCAN by independent particles, moved to HSE06's gap, without excitons, local fields, phonons or spin–orbit coupling", "program": "dft", "known_error": "We have no test on magnets, and in our tests on 54 other crystals with direct gaps over 1.2 eV, it missed the refractive index measured below the gap by 3% on average."}, "notes": ["Spin–orbit coupling, which is left out, splits a partly filled f shell, and may change the gap and this spectrum markedly.", "The onsets share the error of HSE06's gap. We have no test on such magnets, and in our tests on four magnetic dioxides of actinides HSE06 missed the measured gap by 0.3 eV on average.", "Coordinates of k are in the reciprocal axes of the conventional cell.", "The remaining notes are on the crystal's structure and ground state.", "A partly filled 5f shell has several states in r²SCAN, and a calculation can end in one that is up to 0.1 eV per atom above the lowest, with another gap and another ranking of the magnetic orders.", "r²SCAN puts the filled 5f levels of plutonium too high and the empty ones too low, so the real gap may be much wider than r²SCAN's, as it was by 1.5 to 2 eV in our tests of three dioxides.", "r²SCAN can choose the wrong magnetic order, or give one to a crystal that really has none."], "caution": "Some of these results are doubtful; see the notes after them.", "structure": {"cell": {"a": 6.307, "b": 10.589, "c": 6.54, "beta": 107.57}, "sites": [["K", "4g", 0, 0.1679, 0], ["Sr", "4h", 0, 0.3368, 0.5], ["Pu", "2c", 0, 0, 0.5], ["O", "4i", 0.2131, 0, 0.3169], ["O", "8j", 0.1964, 0.1458, 0.6795]], "relaxed_in": "r²SCAN", "starting_structure": "a calculated one from the Alexandria database"}, "values": {"refractive_index_at_long_wavelengths": 1.8, "electronic_permittivity": 3.24, "refractive_index_at_589_nm": 1.85, "refractive_index_at_589_nm_by_polarisation": {"nearly perpendicular to the ab plane": 1.78, "at 7° from a": 1.85, "along b": 1.91}, "birefringence_at_long_wavelengths": 0.105, "birefringence_at_589_nm": 0.129, "abbe_number": null, "onset_of_direct_absorption_at_1_per_μm_eV": 2.71, "onset_above_band_gap_eV": 0.04, "onset_of_direct_absorption_at_10_per_μm_eV": 4.18, "direct_absorption_at_589_nm_per_μm": 0, "efficiency_of_an_ideal_solar_cell_0.5_μm_thick_by_direct_absorption_percent": 3.2}, "ground_state": {"method": "r²SCAN", "program": "dft", "energy_above_hull_meV_per_atom": 47, "magnetic_order": "ferromagnetic", "kind_of_order_is_decided_in_this_method": false}, "notes_on_the_results": {"notes": ["Every transition is moved up by 1.78 eV, which makes the least direct gap 2.71 eV, as in HSE06. The band gap in HSE06 is 2.67 eV, and without phonons nothing is absorbed between the two.", "The transition across r²SCAN's least direct gap, at the zone-boundary point k = (0, 0, 0.5), is forbidden or nearly so: its Kane energy 2|p|²/m is under 0.01 eV. No transition at that point up to 3.0 eV higher has a mean Kane energy of 1 eV.", "Some polarisation reaches 1 per μm at 2.71 eV, and each has done so by 3.25 eV. But they don't all reach it at once until 4.13 eV.", "Up to 10 eV, the mean ε₂, smoothed by 0.1 eV, has 7 peaks, of which the lowest in energy and the most prominent are 1.1 at 4.2 eV, 1.6 at 5.3 eV, 3.3 at 6.9 eV and 4.9 at 7.4 eV.", "The mean index rises by 0.0544 from 656 to 486 nm, for an Abbe number of 15.6, which doesn't count, since the crystal absorbs at or near those wavelengths.", "Sunlight (AM1.5G) offers 4.3 mA/cm² above the band gap of 2.67 eV, of which a film 500 nm thick on a mirror, with no reflection at its front, absorbs 1.5. With only the radiative loss of a perfect absorber with that gap, a film's efficiency would be 3.2%. That is as uncertain as the absorption near the edge.", "The shift exceeds the gap that it corrects, so the strength of the absorption near the edge is uncertain. Where that absorption is strong, the index is uncertain too, even at long wavelengths. In a magnet one shift for all transitions is crude, and those within an ion's own shell, which colour many such crystals, are missing. With Pu, spin–orbit coupling could lower the edge by anything from almost nothing to about 1.2 eV, and no value from this spectrum is corrected for that. If p, d or f levels of Pu form a band edge, spin–orbit coupling mixes them, which can brighten a weak or forbidden transition, though not one that parity forbids, and can shrink the spread between polarisations. r²SCAN misplaces the f levels of Pu, so the transitions from or to them are unreliable.", "The remaining notes are on the crystal's structure and ground state.", "The ground state's moments on plutonium are the spins alone, without the orbital moments that spin–orbit coupling brings. The real moments on plutonium, and their order, may be quite different, or they may vanish.", "The magnetic order is undecided, since the lowest states are too close to rank with confidence."]}, "run_times": {"this_property": ["HSE06 single point with band energies, 2 runs (11 atoms, 36 k-points, bands at 5 k-points, spin-polarised): 2.1 to 3.1 min each on 16 vCPUs.", "PBEsol+U single point, 2 runs (11 atoms, 18 k-points, spin-polarised): 9 s each on 4 vCPUs (Intel Xeon).", "PBEsol+U search for the lowest filling of the orbitals (11 atoms, 18 k-points, spin-polarised, light settings): 24 s on 4 vCPUs (Intel Xeon).", "r²SCAN single point with independent-particle optics, 2 runs (11 atoms, 192 k-points, spin-polarised): 2.4 min (64 empty bands, k·p interpolation between the k-points) and 2.8 min (1 k-point for the optics, 38 empty bands) on 16 vCPUs.", "Together these used 2.8 vCPU-hours."]}}